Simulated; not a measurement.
{"formula": "FrPdF5", "space_group": "Imma", "property": "refractive index and optical absorption", "method": {"name": "r²SCAN by independent particles, moved to HSE06's gap, without excitons, local fields, phonons or spin–orbit coupling", "program": "dft", "known_error": "In our tests on 54 crystals with direct gaps over 1.2 eV, it missed the refractive index measured below the gap by 3% on average, while Abbe numbers were about a quarter too high, and absorption near the edge was often only half the measured."}, "notes": ["The onsets share the error of HSE06's gap. We have no test on such crystals, and in our tests on nine compounds of Pd, Pt or Ir without moments, none an oxide, fluoride or chloride, HSE06 missed the measured gap by 0.3 eV on average, either way.", "The remaining notes are on the crystal's structure and ground state.", "Nearly all the compounds of Fr from which the hull is built are copies of like elements' compounds, so a missing competing phase is likelier than usual."], "caution": "Some of these results are doubtful; see the notes after them.", "values": {"refractive_index_at_long_wavelengths": 1.74, "electronic_permittivity": 3.04, "refractive_index_at_589_nm": 1.85, "refractive_index_at_589_nm_by_polarisation": {"along a": 1.97, "along b": 1.77, "along c": 1.8}, "birefringence_at_long_wavelengths": 0.079, "birefringence_at_589_nm": 0.202, "abbe_number": null, "onset_of_direct_absorption_at_1_per_μm_eV": 2.64, "onset_above_band_gap_eV": 0.56, "onset_of_direct_absorption_at_10_per_μm_eV": 2.71, "direct_absorption_at_589_nm_per_μm": 0, "efficiency_of_an_ideal_solar_cell_0.5_μm_thick_by_direct_absorption_percent": 8.7}, "structure": {"cell": {"a": 7.56, "b": 8.652, "c": 8.501}, "sites": [["Fr", "4e", 0, 0.25, 0.7206], ["Pd", "4c", 0.25, 0.25, 0.25], ["F", "4e", 0, 0.25, 0.3191], ["F", "8g", 0.25, 0.0298, 0.25], ["F", "8i", 0.1982, 0.25, 0.0308]], "relaxed_in": "r²SCAN", "starting_structure": "a guess, made by putting other elements into another crystal's structure, with its cell estimated from like compounds, by learned potentials and a fit to DFT's volumes"}, "ground_state": {"method": "r²SCAN", "program": "dft", "energy_above_hull_meV_per_atom": 48, "magnetic_order": "none"}, "notes_on_the_results": {"notes": ["Every transition is moved up by 1.60 eV, which makes the least direct gap 2.08 eV, as in HSE06. That is also its band gap.", "The transition across r²SCAN's least direct gap, at Γ, is forbidden or nearly so: its Kane energy 2|p|²/m is under 0.01 eV. No transition at that point up to 3.0 eV higher has a mean Kane energy of 1 eV.", "Direct absorption that is under 1 per μm, but can still matter in a thick piece, begins at the least direct gap of 2.08 eV.", "The polarisations' onsets lie close together: their spread, from where one reaches 1 per μm to where all do, is 0.06 eV.", "Up to 9 eV, the mean ε₂, smoothed by 0.1 eV, has 5 peaks, of which the lowest in energy and the most prominent are 1.5 at 2.8 eV, 1.6 at 5.0 eV, 3.9 at 6.2 eV and 5.8 at 6.9 eV.", "The mean index rises by 0.1881 from 656 to 486 nm, for an Abbe number of 4.5, which doesn't count, since the crystal absorbs at or near those wavelengths.", "Sunlight (AM1.5G) offers 12.9 mA/cm² above the band gap of 2.08 eV, of which a film 500 nm thick on a mirror, with no reflection at its front, absorbs 5.4. With only the radiative loss of a perfect absorber with that gap, a film's efficiency would be 8.7%. That is as uncertain as the absorption near the edge.", "The shift exceeds the gap that it corrects, so the strength of the absorption near the edge is uncertain.", "The remaining notes are on the crystal's structure and ground state.", "In r²SCAN, a gap as narrow as this crystal's is often half the real one, or less."]}, "run_times": {"this_property": ["HSE06 single point with band energies (14 atoms, 4×4×4 k-mesh, bands at 1 k-point): 12 s on 32 vCPUs (AMD EPYC).", "r²SCAN single point with independent-particle optics, 2 runs (14 atoms, 108 k-points): 17 s (1 k-point for the optics, 28 empty bands) and 3.2 min (64 empty bands, k·p interpolation between the k-points) on 4 vCPUs (AMD EPYC).", "Together these used 20 vCPU-minutes."]}}